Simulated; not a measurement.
{"formula": "FePd2Pt5", "space_group": "I4/mmm", "property": "magnetocrystalline anisotropy and orbital moments", "method": {"name": "r²SCAN with spin–orbit coupling, in the projected form, by second variation, summed by tetrahedra", "program": "dft", "known_error": "On 20 ferromagnetic metals in our tests, given their measured structures and orders, it had the measured easy direction for 16 and the anisotropy constant within a factor of two for 10, but another order can reverse its sign. r²SCAN has no unique form for spins that can tilt. On 60 random magnets with small cells, in the DFT code but with smearing, older PAW data and coarser k-meshes, the spin–orbit part in its multicollinear form, which we trust less, differed from the projected form's by a median of 21%, and had the other sign for 6. In the projected form, second variation came within 10% of self-consistent runs for 56 of the 58 of those that had both."}, "notes": ["The anisotropy field is 2K/M, the magnetic hardness is √(K/μ₀M²), and the bound on the energy product is for a coercivity as large as that field.", "With so heavy an element, second variation can be a third off a self-consistent result.", "The anisotropy is for 0 K, and includes the dipolar energy. We haven't tested the orbital moments against measurements.", "An element's sites are numbered as they come in the structure.", "The remaining notes are on the crystal's structure and ground state.", "r²SCAN can give a metal moments that are too large, or that the real one lacks, and can choose the wrong order."], "values": {"anisotropy_constant_MJ_per_m3": 3.32, "anisotropy_energy_meV_per_magnetic_atom": 2.5, "easy_axis": "c", "direction_is_clear_of_the_k_point_error": true, "anisotropy_field_T": 15, "magnetic_hardness_parameter": 3.56, "bound_on_the_energy_product_kJ_per_m3": 66, "spin_magnetisation_T": 0.57, "orbital_moments_μB": {"spins along c": {"Fe": 0.071, "Pd": 0.025, "Pt1": 0.07, "Pt2": 0.074}, "spins along a": {"Fe": 0.069, "Pd": 0.003, "Pt1": 0.064, "Pt2": 0.094}}}, "structure": {"cell": {"a": 3.906, "c": 15.62}, "sites": [["Fe", "2a", 0, 0, 0], ["Pd", "4e", 0, 0, 0.2524], ["Pt", "2b", 0, 0, 0.5], ["Pt", "8g", 0, 0.5, 0.1207]], "relaxed_in": "r²SCAN", "starting_structure": "a calculated one from the Alexandria database"}, "ground_state": {"method": "r²SCAN", "program": "dft", "energy_above_hull_meV_per_atom": 0, "magnetic_order": "ferromagnetic"}, "notes_on_the_results": {"notes": ["Spin–orbit coupling is added to the collinear state by second variation. In r²SCAN the spin moments within atomic spheres are Fe 3.57, Pd 0.27, Pt1 0.45, Pt2 0.37 μB. The magnetic atoms are taken to be those of Fe.", "The easy axis is c. Spins at right angles to it, along a, cost 2.47 meV per magnetic atom more, so K = 3.32 MJ/m³, to within about 0.26 from the k-points and how they are summed.", "In meV per magnetic atom, the energy along a less that along c is made of +2.64 from spin–orbit coupling in second variation with smearing, −0.13 from removing the smearing and −0.04 from the dipolar fields between the atoms (without a sample's shape). Half the change in each element's spin–orbit energy is Fe −0.14, Pd −0.11, Pt +2.03. That splits what two elements cause together equally between them, and would add up to the first part if second order were exact.", "Orbital moments are means over a site's atoms, projected on orthogonalised (Löwdin) atomic orbitals, in second variation, and positive where parallel to the atom's spin.", "The dipolar part is summed over the spin density of the run without spin–orbit coupling. It leaves out each atom's field on itself, taking an atom to be all the points that lie nearest to it.", "In its projected form, r²SCAN sees the spin density only along the direction that is being tested, so a tilt of the spins away from that direction has no exchange field.", "The finest k-mesh has 13,824 points. The directions' energies are summed on it by tetrahedra, which have no smearing but converge more slowly with the k-mesh. The density, the spin and orbital moments and the elements' shares have a Gaussian smearing of 0.1 eV. The PAW data and the cutoff, of 627 eV, are the defaults of the DFT code."]}, "run_times": {"this_property": ["r²SCAN single point (8 atoms, 512 k-points, spin-polarised): 36 s on 4 vCPUs (Intel Xeon).", "NumPy and SciPy, dipolar sum over the spin density: 5 s on 4 vCPUs (Intel Xeon).", "r²SCAN single point with force-theorem magnetic anisotropy, continued from the converged state, 3 runs (8 atoms, 512 k-points, spin-polarised): from 83 s to 10 min (13,824-point k-mesh for the non-self-consistent bands) on 4 vCPUs (Intel Xeon), summing to 16 min.", "Together these used 68 vCPU-minutes."]}}